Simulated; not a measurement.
{"formula": "Fe8Co2Ge", "space_group": "C2/m", "property": "magnetic ground state among collinear orders", "method": {"name": "r²SCAN", "program": "dft", "known_error": "On metals of V to Ni other than oxides and halides in our tests, it told rightly whether a magnet has a net moment or is an antiferromagnet in 82 of 96, made strong magnets' net moments 14% too large on average, and gave moments to 13 of 22 that have no magnetic order. Its competing phases and elements may have used one too. Put on one zero, their energies agreed within 0.13 meV per atom in nine of ten, but about one magnetic run in fifty ended in another state."}, "notes": ["The moments are spins alone, and a site's is that within a sphere whose radius is about 0.4 of its atom's shortest bond.", "A label such as Fe1 counts that element's sites, in the structure's order.", "Moments that are too large can reverse the polarisation's sign, as they do in iron.", "r²SCAN puts the magnetic metals Cr, Fe and Co too low in energy beside many of their compounds, so one that has been made can seem unstable, most of all where that element is among its competing phases.", "In our tests r²SCAN made most magnetic metals' net moments too large, a few by over half. A weak moment can be several times too large, and even a large one may not be real."], "caution": "Some of these results are doubtful; see the notes after them.", "structure": {"cell": {"a": 14.516, "b": 2.918, "c": 6.351, "beta": 105.54}, "sites": [["Fe", "4i", 0.0921, 0, 0.4498], ["Fe", "4i", 0.1811, 0, 0.9033], ["Fe", "4i", 0.3581, 0, 0.8154], ["Fe", "4i", 0.4546, 0, 0.2795], ["Co", "4i", 0.273, 0, 0.3654], ["Ge", "2a", 0, 0, 0]], "relaxed_in": "r²SCAN", "starting_structure": "a calculated one from the Alexandria database"}, "values": {"magnetic_order": "ferromagnetic", "kind_of_order_is_decided_in_this_method": true, "net_moment_μB_per_formula_unit": 24.94, "magnetisation_T": 2.24, "site_moments_μB": {"Fe1": 2.83, "Fe2": 2.86, "Fe3": 2.74, "Fe4": 2.68, "Co": 2.01, "Ge": -0.09}, "spin_polarisation_at_fermi_level_percent": -34, "list_of_orders": [{"order": "parallel spins", "energy_meV_per_magnetic_atom": 0}, {"order": "spins opposed in none of the Co–Fe3 pairs at 2.43 Å, none of the Co–Co pairs at 2.47 Å, none of the Fe2–Fe4 pairs at 2.48 Å, half of the Fe1–Fe4 pairs at 2.48 Å and none of the Fe2–Fe3 pairs at 2.49 Å", "energy_meV_per_magnetic_atom": 70}, {"order": "spins opposed in none of the Co–Fe3 pairs at 2.43 Å, none of the Co–Co pairs at 2.47 Å, none of the Fe2–Fe4 pairs at 2.48 Å, none of the Fe1–Fe4 pairs at 2.48 Å and all of the Fe2–Fe3 pairs at 2.49 Å", "energy_meV_per_magnetic_atom": 100}, {"order": "spins opposed in all of the Co–Fe3 pairs at 2.43 Å, all of the Co–Co pairs at 2.47 Å, none of the Fe2–Fe4 pairs at 2.48 Å, none of the Fe1–Fe4 pairs at 2.48 Å and none of the Fe2–Fe3 pairs at 2.49 Å", "energy_meV_per_magnetic_atom": 169}, {"order": "Co opposed to Fe (spins opposed in all of the Co–Fe3 pairs at 2.43 Å, none of the Co–Co pairs at 2.47 Å, none of the Fe2–Fe4 pairs at 2.48 Å, none of the Fe1–Fe4 pairs at 2.48 Å and none of the Fe2–Fe3 pairs at 2.49 Å) (1.2 μB on Co)", "energy_meV_per_magnetic_atom": 234}]}, "ground_state": {"method": "r²SCAN", "program": "dft", "energy_above_hull_meV_per_atom": 53}, "notes_on_the_results": {"notes": ["By their coarse meshes of k-points, the list's energies can be several meV off.", "The polarisation is averaged over about 0.1 eV, and is negative since it favours the minority spin.", "This is the lowest state found from 46 collinear starts. The list's distances and energies, per Fe or Co atom, are from rougher runs with fewer k-points, on the structure relaxed from parallel spins. With the two compared states relaxed and with the full k-points, the best other state lies 62 meV per Fe or Co atom higher. The list leaves out further states, from +110 up."]}}